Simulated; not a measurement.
{"formula": "ScMgIn", "space_group": "P6_3/mmc", "property": "magnetic moments under pressure", "method": {"name": "r²SCAN, from cells of slightly less and more volume with the shape and atoms relaxed, at 0 K", "program": "dft", "known_error": "In our tests of r²SCAN on three strongly magnetic metals, the net moment's fall with pressure was within 12% of the measured one in two of them, but three times too small in YFe₂, and in 29 crystals whose d ln m/d ln V was 1 or more, another meta-GGA found no magnetic order in half, and typically differed by a factor of two in the rest."}, "caution": "The crystal's structure or ground state is in some doubt; see the notes after the results.", "structure": {"cell": {"a": 4.843, "c": 6.568}, "sites": [["Sc", "2a", 0, 0, 0], ["Mg", "2c", "1/3", "2/3", 0.25], ["In", "2d", "1/3", "2/3", 0.75]], "relaxed_in": "r²SCAN", "starting_structure": "a calculated one from the Alexandria database"}, "values": {"log_moment_slope_with_log_volume": null, "hydrostatic_bulk_modulus_GPa": 62.4}, "ground_state": {"method": "r²SCAN", "program": "dft", "energy_above_hull_meV_per_atom": 4, "magnetic_order": "ferromagnetic", "kind_of_order_is_decided_in_this_method": false}, "notes_on_the_results": {"notes": ["With 2% less and more volume (steps of 0.02 in ln V), and the shape and atoms relaxed, in the same magnetic order, the pressure changes by +1.30 and −1.20 GPa, which is a bulk modulus of 62.4 GPa. Each 1% of volume changes a by 0.30% and c by 0.39%.", "The moments are too weak for a slope, at 0.038 μB per atom. From the squeezed cell to the stretched one, the integral of the spin density's size is 0.039, 0.038 and 0.037 μB per atom.", "The remaining notes are on the crystal's structure and ground state.", "Learned potentials relaxed some other structures of this formula and put them higher, and DFT didn't calculate them, so one may still be lower.", "The magnetic order is undecided, since the lowest states are too close to rank with confidence. DFT often gives a metal weak moments that the real one lacks, so this one's may not be real."]}, "run_times": {"this_property": ["r²SCAN relaxation in a fixed cell, 5 runs (6 atoms, 800 k-points, spin-polarised, 1 step): 13 to 36 s each on 16 vCPUs (Intel Xeon), summing to 99 s."]}}